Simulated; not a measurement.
{"fragment": "CH3C(O)CHCCH2", "formula": "C5H6O", "covered_by": "Si*, 24 in the cell, or 15.3 a nm²", "face": "IrSi(011)", "about": "Part of a network of reactions for the thermal atomic layer deposition of IrSi on itself. The slab was cut from the crystal at rev-vdW-DF2's lattice (a = 5.556, b = 3.295, c = 6.265 Å), and is 7.4 Å thick, with its lowest 50% of atoms held and Si outermost. In rev-vdW-DF2 it had the lowest surface energy, by only 1 to 3%, of 38 endings of 9 low-index faces that aren't polar, each in its smallest cell, at chemical potentials midway between those of the film's equilibria with its two neighbouring solids. In rev-vdW-DF2's tests of this slab with Cl, CO and an adatom, a finer k-mesh than the energies' moved an energy of adsorption by up to 0.03 eV (1.6%), and more held layers by 0.07 eV (4.1%), where the percentages are of those energies' mean size.", "method": "Plane-wave PAW DFT in our DFT code. rev-vdW-DF2 made the structures and vibrations, from starts that learned potentials proposed, and r²SCAN+rVV10, optB88-vdW and RPBE are single points on those structures. optB88-vdW is close kin to rev-vdW-DF2, so their agreement shows little. RPBE has no dispersion, so it binds large fragments too weakly, to the slab and to each other. A star marks what is adsorbed. Energies are electronic, with no zero-point energy unless they say so. PET-MAD ran with D3 dispersion. The slab is Ir48Si48, with its lowest 48 atoms held, in a cell of 1.57 nm² by 27.5 Å, with a dipole correction. Its k-mesh is 2×2 shifted for structures and 2×2 shifted for energies, which are extrapolated from a Gaussian smearing of 0.2 eV. Each energy had a search for lower electronic states. rev-vdW-DF2's also tested for a magnet, and the other methods have spin only where it found one. In a bond or a structure the slab's atoms are marked (s) and the layer's (l), and z is from the slab's highest atom under the layer alone. Atoms count as bonded within 1.22 times the sum of their covalent radii plus 0.1 Å, and hollows of different stacking aren't told apart. Wavenumbers are with the slab held still, so by the reduced mass the stretch of a bond to one of its atoms is too low, by up to about half where that atom is much the lighter. The layer is held still too, so the stretch of a heavy atom's bond to one of its light atoms can be several times too low. The layer serves as the surface. Its atoms stay near their places in the lowest arrangement found in which all touch the slab, and none of the slab's moves by over about 1.8 Å. Each energy is taken against that layer alone. Whatever the equation names is added to the whole layer. Whether such a layer would form, or last at a process's temperature, isn't tested here.", "the_layer_alone_in_rev-vdW-DF2": {"copies_by_their_bonds": {"Si to 2 Ir and 1 Si": 7, "Si to 1 Si": 7, "Si to 1 Ir and 1 Si": 6, "Si to 1 Ir and 2 Si": 3, "Si to 2 Ir": 1}, "contacts_of_bonding_length_between_copies": {"Si–Si": 36}}, "known_errors": ["Against 9 binding energies of H, O and small molecules on Ru, Rh and Ir, derived from measurements, the mean absolute error was 0.33 eV (29% of the mean size) in rev-vdW-DF2, 0.49 (43%) in r²SCAN+rVV10, 0.33 (29%) in optB88-vdW and 0.29 (25%) in RPBE. In rev-vdW-DF2, all of them were too strong. RPBE's error is mostly that of NH₃ and two alkanes, which it binds too weakly or not at all. In rev-vdW-DF2, 7 differences between them of over 0.2 eV (0.61 on average) were 25% off, and 100% had the right sign. So rev-vdW-DF2 missed our pass mark (0.2 eV and 25%, with differences under 50% off and 85% right in sign). Trends between faces are barely tested. No measured case had a halogen, a precursor or a large ligand, or was on Mo or a compound.", "That check is of clean faces. Among spectators only two values were checked, water's binding among O on Ru and CO's barrier to burning among O on Rh (with 0.44 of a layer, against the measured 0.5), and the mean absolute error was 0.18 eV (20% of the mean size) in rev-vdW-DF2, 0.33 (37%) in r²SCAN+rVV10, 0.18 (21%) in optB88-vdW and 0.27 (30%) in RPBE. These are too few for a pass.", "A lower arrangement may exist. A fragment that is no step's reactant has seldom had such a start.", "Of 161 random states and tops on covered faces, a search twice as long from another seed found one lower by over 0.1 eV for 29 (18%), by 1.12 eV at most, and only a higher one for 25. It found one for 1 of the 2 that had none.", "In 14 random cases with no spin in the narrower cells, VASP's r²SCAN+rVV10 gave the saddles' heights over their two ends within 0.008 eV of this program's on average (1.0% of their mean size), and 0.04 eV at worst."], "search": "The learned potential PET-MAD relaxed 112 starts, and then 96 changes to the lowest. Another learned potential relaxed the lowest again, with more starts. DFT relaxed 3 of the proposed structures.", "reaction": "CH3C(O)CHCCH2(g) → CH3C(O)CHCCH2*", "its_energy_eV": {"covered": {"rev-vdW-DF2": -3.26, "r²SCAN+rVV10": -3.59, "optB88-vdW": -3.43, "RPBE": -1.79, "range": "1.80 eV, 60% of their mean size (0.33 eV without RPBE)", "signs": "agree"}, "clean": {"rev-vdW-DF2": -2.94, "r²SCAN+rVV10": -3.31, "optB88-vdW": -2.85, "RPBE": -1.54}}, "rise_from_the_clean_face_eV": {"rev-vdW-DF2": -0.32, "r²SCAN+rVV10": -0.28, "optB88-vdW": -0.58, "RPBE": -0.25, "range": "0.33 eV, 92% of their mean size (0.30 eV without RPBE)", "signs": "agree"}, "in_rev-vdW-DF2": {"bonded": "C to 1 Si (×3); O to 1 Si", "bonded_on_the_clean_face": "C to 1 Si; C to 2 Ir; O to 1 Si", "bonds_to_the_slab_Å": {"C1–Si(l)": [1.93], "C4–Si(l)": [1.93], "C7–Si(l)": [1.95], "O12–Si(l)": [1.69]}, "own_bonds_Å": {"C1–C4": 1.5, "C4–C5": 1.35, "C5–C7": 1.5, "C7–C8": 1.52, "C7–O12": 1.48}, "bader_charge_e": -2.67, "bader_charges_e": {"C1": -0.64, "C4": -0.66, "C5": -0.06, "C7": -0.16, "C8": 0.04, "O12": -1.28}, "work_function_eV": {"the_layer_alone": 4.74, "with_it": 4.5}, "structure_Å": "C1 0.00 0.00 3.83; H2 0.11 -0.76 4.63; H3 0.65 0.86 4.09; C4 -1.44 0.40 3.62; C5 -2.40 -0.25 4.33; H6 -2.07 -0.96 5.10; C7 -3.88 -0.35 4.08; C8 -4.70 -0.26 5.36; H9 -4.33 -1.00 6.09; H10 -4.62 0.74 5.79; H11 -5.76 -0.48 5.15; O12 -4.08 -1.72 3.55; Si(l) 0.71 -0.68 2.17; Si(l) -1.72 1.52 2.09; Si(l) -4.48 0.86 2.67; Si(l) -3.26 -2.21 2.16"}, "doubts": ["Some of these results are doubtful; see the notes after them."], "notes_on_the_results": {"doubts": ["CH3C(O)CHCCH2* moves distant atoms of the slab or the layer by up to 0.53 Å, so its energy may include a change of the face itself.", "The layer itself may not last. In rev-vdW-DF2 a structure of it in which a copy rose out of contact with the slab lay 0.23 eV lower, and was set aside."]}, "run_times": ["a search for a fragment's layers with the learned potential PET-MAD (132 atoms): 5,184 s on 16 vCPUs (AMD EPYC).", "anneals by molecular dynamics, and relaxations with a learned potential, and not DFT (120 atoms): 86 s on one shared H100.", "relaxations with a learned potential, and not DFT, 2 runs (120 to 132 atoms): 2 to 41 s each on one shared H100.", "rev-vdW-DF2 relaxation of a slab in our DFT code, 8 runs (120 to 132 atoms): 141 to 359 s each on 16 vCPUs (AMD EPYC, Intel Xeon).", "rev-vdW-DF2 single point on a slab in our DFT code, with a search for lower electronic states, 4 runs (120 to 132 atoms): 59 to 459 s each on 16 vCPUs (AMD EPYC, Intel Xeon).", "a search for a fragment's poses with the learned potential PET-MAD (132 atoms): 1,707 s on 16 vCPUs (Intel Xeon).", "r²SCAN+rVV10 single point on a slab in our DFT code, with a search for lower electronic states, 2 runs (120 to 132 atoms): 219 to 254 s each on 16 vCPUs (AMD EPYC).", "optB88-vdW single point on a slab in our DFT code, with a search for lower electronic states, 2 runs (120 to 132 atoms): 71 to 74 s each on 16 vCPUs (Intel Xeon).", "RPBE single point on a slab in our DFT code, with a search for lower electronic states, 2 runs (120 to 132 atoms): 48 to 157 s each on 16 vCPUs (AMD EPYC, Intel Xeon).", "rev-vdW-DF2 force constants of an adsorbate by finite differences in our DFT code, 2 runs (132 atoms): 1,100 to 1,521 s each on 16 vCPUs (AMD EPYC, Intel Xeon)."]}